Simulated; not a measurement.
{"formula": "Ni2Te", "space_group": "P-3m1", "property": "orbital make-up of the electronic states", "method": {"name": "r²SCAN+rVV10, with Löwdin's projections of the states", "program": "our DFT code", "known_error": "In our tests on 61 crystals, our DFT code and VASP agreed within 0.05 eV on a centre and 1 point on a share nine times in ten, but another choice of orbitals often changes a share by 10 to 60% of itself, and typically moves a centre by 0.1 eV, or by 0.3 for an early metal's d and 0.7 for a metal's p."}, "notes": ["Our DFT code projects the states on free atoms' orbitals, made orthogonal by Löwdin's method, and our own script averages over energy, so counts and shares are approximate.", "A shell's centre is the mean energy of the middle 80% of its filled states, over all its element's atoms, and its marks are the means around their 10% and 90% points. Its count includes its share of the bonds, so a formally empty shell has one too.", "Energies are from the Fermi level, and states are counted down to −12 eV, or −17 for Te 5s and Te 5p. A shell may have gaps between its marks, so its centre is a mean and needn't be a level. Weight in a distant band can pull a mark far out, and the centre too.", "Densities of states are of both spins, and are converged to about 5%, except beside narrow peaks and in dips. Those at the Fermi level are averaged over about 0.1 eV, so beside a steep edge they take in its tail.", "The rest of the states lies in shells that aren't named, such as most elements' outer s, or in no orbital, as between the atoms. Most metals' empty p shells aren't projected on, so their neighbours' counts and shares take in part of that weight.", "These states are calculated without spin–orbit coupling, which would split Te 5p."], "structure": {"cell": {"a": 3.976, "c": 7.435}, "sites": [["Ni", "2c", 0, 0, 0.1614], ["Ni", "2d", "1/3", "2/3", 0.0561], ["Te", "2d", "1/3", "2/3", 0.7121]], "relaxed_in": "r²SCAN+rVV10", "starting_structure": "a calculated one from the Alexandria database"}, "values": {"filled_shells": {"Ni 3d": {"electrons_per_atom": 8.9, "centre_eV": -1.95, "lower_mark_eV": -3.9, "upper_mark_eV": -0.7}, "Te 5s": {"electrons_per_atom": 1.8, "centre_eV": -12.29, "lower_mark_eV": -13.3, "upper_mark_eV": -7.1}, "Te 5p": {"electrons_per_atom": 4.3, "centre_eV": -4.34, "lower_mark_eV": -6.6, "upper_mark_eV": -1.3}}, "states_at_the_fermi_level_per_eV_per_atom": 0.6, "mean_states_per_eV_per_atom_in_ranges_from_the_fermi_level": {"−1.5 to 0 eV": 1.79, "−0.3 to 0 eV": 0.75, "0 to 0.3 eV": 0.58, "0 to 1.5 eV": 0.53}, "shares_at_the_fermi_level_percent": {"Ni 3d": 77, "Te 5p": 18, "Te 5s": 1, "the rest": 5}, "states_at_the_fermi_level_per_eV_per_atom_of_its_element": {"Ni 3d": 0.7, "Te 5s": 0.014, "Te 5p": 0.32}}, "ground_state": {"method": "r²SCAN+rVV10", "program": "our DFT code", "energy_above_hull_meV_per_atom": 15, "magnetic_order": "none"}, "notes_on_the_results": {"notes": ["Within 1.5 eV of the Fermi level the density of states, per eV and atom and averaged over about 0.1 eV, is highest (3.30) at −0.90 eV. It stays above half of that from −1.43 to −0.68 eV. Within 1.5 eV of the Fermi level it is lowest (0.23) at the upper end of that range."]}, "run_times": {"this_property": ["Our DFT code, r²SCAN+rVV10 single point with density of states (6 atoms, 500 k-points, 3,249-point k-mesh for the density of states): 14 s on 16 vCPUs (AMD EPYC)."]}}